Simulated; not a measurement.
{"material": "amorphous Ta₀.₉Sr₀.₁O₁.₇₁N₀.₄₃ on InP", "family": "amorphous insulators on silicon, germanium and other cubic channels", "design": {"channel": "InP", "host": "Ta", "guest": "Sr", "share": 0.1, "nitrogen": 0.2}, "what": "one cell of amorphous Ta₀.₉Sr₀.₁O₁.₇₁N₀.₄₃", "formula": "Sr3Ta27N13O51", "method": "Quenched from the melt with the learned potential PET-MAD, which also gave the vibrations, and relaxed with its cell in r²SCAN (our DFT code). The gap with vibrations is from one snapshot, so its difference from the gap at rest is noisy. A gap is at Γ. It passes over one filled level for every 20 anions, and up to as many empty ones that are spread over fewer than ten atoms. The optical permittivity is from r²SCAN in VASP.", "check_against_measurements": {"summary": "This method failed its check, against internal photoemission from one group on 12 channels and photoemission from seven groups on silicon. Between channels, a change in the insulator's conduction edge over the channel's valence edge was 0.68 eV off (root mean square), where 0.5 was allowed and predicting no change gives 0.70. A change of insulator was 0.69 eV off for electrons, against 0.64, and 0.87 for holes, against 0.92. Without silica, both were about twice as far off as predicting no change. Against internal photoemission, the conduction edges of insulators other than silica lay 0.5 eV too low on silicon, on average, and 0.5 eV too high on germanium. Barriers for holes were 0.7 eV too high on average, and Al₂O₃'s and HfO₂'s on silicon 0.9 to 2.3 eV too high. Nine of the alloy channels weren't compared, SiGe among them. The channel's gap, which the barrier for electrons subtracts, is unchecked, as are the density, the permittivity and the bonds.", "properties": {}}, "caveats": ["By our own rule, a cell is partly crystallised if its cations' strongest Bragg peak is over half a perfect crystal's. Glassy ones have 0.15 to 0.4 of it, and some lie between.", "The hybrid's gaps of these glasses can miss those of real films by about 2 eV either way. Silica's is 9.9 eV against a measured 8.9 (Afanas'ev and Stesmans, 2000)."], "quench_ps": 13.8, "partly_crystallised": false, "density_g_cm3": 7.343, "optical_permittivity_zz": 4.543, "gap_ev": {"r2scan": 3.201, "hse06": 4.039, "dielectric_dependent_pbe0": 4.555, "dielectric_dependent_pbe0_with_vibrations": 4.46}, "cations": {"Sr": {"anions_around": 6.0, "median_bond_angstrom": 2.635}, "Ta": {"anions_around": 5.556, "median_bond_angstrom": 1.988}}, "largest_force_left_ev_angstrom": 0.052, "structure_from_learned_potential": {"lattice_angstrom": [[11.131, 0.0, 0.0], [0.0, 11.131, 0.0], [0.0, 0.0, 11.131]], "sites_fractional": [["O", 0.8017, 0.7423, 0.3819], ["Sr", 0.3921, 0.5693, 0.1137], ["O", 0.8686, 0.6347, 0.1267], ["O", 0.1677, 0.9803, 0.2822], ["Ta", 0.0903, 0.6234, 0.6328], ["O", 0.1665, 0.7842, 0.6712], ["N", 0.5856, 0.3637, 0.6746], ["O", 0.1852, 0.0546, 0.0371], ["Ta", 0.8691, 0.9003, 0.7041], ["O", 0.4154, 0.5121, 0.7428], ["Ta", 0.911, 0.8511, 0.447], ["Ta", 0.4058, 0.3452, 0.7885], ["Ta", 0.6474, 0.6442, 0.4009], ["N", 0.4635, 0.9891, 0.2273], ["O", 0.6331, 0.1008, 0.7576], ["Ta", 0.0061, 0.174, 0.7096], ["O", 0.191, 0.5492, 0.039], ["Ta", 0.6406, 0.2955, 0.0492], ["O", 0.0089, 0.7443, 0.9356], ["O", 0.3706, 0.2104, 0.4428], ["O", 0.5857, 0.8381, 0.0469], ["N", 0.9395, 0.7576, 0.6182], ["N", 0.7051, 0.5848, 0.5521], ["O", 0.4691, 0.9605, 0.6063], ["Ta", 0.8123, 0.6398, 0.6766], ["N", 0.8014, 0.776, 0.8083], ["Ta", 0.3391, 0.0043, 0.0971], ["Ta", 0.473, 0.0212, 0.7952], ["Ta", 0.8784, 0.6475, 0.9397], ["N", 0.225, 0.0231, 0.5263], ["O", 0.5162, 0.2937, 0.9198], ["O", 0.5695, 0.8801, 0.8068], ["O", 0.5971, 0.6733, 0.2169], ["Ta", 0.2937, 0.8794, 0.6083], ["Ta", 0.3401, 0.6473, 0.4608], ["O", 0.029, 0.308, 0.8121], ["Ta", 0.8283, 0.0976, 0.228], ["O", 0.0857, 0.7349, 0.1752], ["N", 0.4927, 0.5566, 0.4599], ["Ta", 0.1923, 0.8109, 0.2812], ["O", 0.1311, 0.5516, 0.7836], ["O", 0.9485, 0.5352, 0.5928], ["O", 0.0637, 0.7885, 0.3993], ["O", 0.8175, 0.2227, 0.3262], ["O", 0.731, 0.5147, 0.3159], ["Ta", 0.1111, 0.4237, 0.9117], ["O", 0.9886, 0.9824, 0.5712], ["O", 0.3102, 0.1572, 0.1935], ["N", 0.9758, 0.5, 0.9845], ["O", 0.6998, 0.6362, 0.9889], ["O", 0.3259, 0.9278, 0.7757], ["Ta", 0.5479, 0.5259, 0.6321], ["O", 0.5711, 0.4589, 0.0916], ["Ta", 0.0459, 0.573, 0.1355], ["Ta", 0.5879, 0.8625, 0.2129], ["O", 0.4381, 0.6837, 0.9288], ["O", 0.7764, 0.3879, 0.1117], ["O", 0.2768, 0.3453, 0.6513], ["O", 0.1212, 0.3093, 0.0578], ["N", 0.9288, 0.9949, 0.3496], ["O", 0.3923, 0.7298, 0.6059], ["O", 0.7095, 0.1499, 0.1022], ["O", 0.8407, 0.2459, 0.6566], ["Sr", 0.9374, 0.3774, 0.4239], ["Ta", 0.4567, 0.1535, 0.3059], ["O", 0.1651, 0.1311, 0.7275], ["Ta", 0.6011, 0.9469, 0.5015], ["Sr", 0.2213, 0.75, 0.897], ["Ta", 0.6999, 0.2542, 0.7468], ["N", 0.2017, 0.57, 0.5195], ["Ta", 0.0799, 0.0656, 0.4324], ["O", 0.6222, 0.6323, 0.7535], ["O", 0.8504, 0.5391, 0.8033], ["O", 0.5863, 0.089, 0.4107], ["Ta", 0.7148, 0.5411, 0.1482], ["O", 0.293, 0.8215, 0.4334], ["O", 0.4362, 0.0378, 0.9626], ["Ta", 0.1248, 0.1734, 0.1482], ["O", 0.9634, 0.122, 0.1278], ["O", 0.7439, 0.2957, 0.9015], ["N", 0.5712, 0.8149, 0.3985], ["O", 0.0412, 0.4774, 0.2639], ["N", 0.7551, 0.9194, 0.5748], ["Ta", 0.5876, 0.7374, 0.8949], ["O", 0.096, 0.2009, 0.3177], ["N", 0.4083, 0.1709, 0.7198], ["Ta", 0.2864, 0.1867, 0.6025], ["O", 0.9232, 0.0454, 0.7882], ["O", 0.0543, 0.2096, 0.5403], ["O", 0.2928, 0.8425, 0.1166], ["O", 0.7252, 0.948, 0.2326], ["O", 0.2845, 0.3709, 0.8987], ["O", 0.2987, 0.6611, 0.288], ["O", 0.5339, 0.2598, 0.2074]]}, "structure_after_r2scan": {"lattice_angstrom": [[11.314, 0.041, 0.109], [0.041, 11.157, 0.236], [0.109, 0.236, 11.017]], "sites_fractional": [["O", 0.8042, 0.7391, 0.3862], ["Sr", 0.3858, 0.5512, 0.1223], ["O", 0.8696, 0.6333, 0.13], ["O", 0.162, 0.9793, 0.2758], ["Ta", 0.0897, 0.6289, 0.6303], ["O", 0.1648, 0.7869, 0.6729], ["N", 0.5822, 0.3593, 0.6745], ["O", 0.193, 0.0605, 0.0317], ["Ta", 0.8673, 0.9023, 0.6996], ["O", 0.4188, 0.5108, 0.7495], ["Ta", 0.9145, 0.8459, 0.4438], ["Ta", 0.4036, 0.3429, 0.7948], ["Ta", 0.6529, 0.6438, 0.404], ["N", 0.4668, 0.9857, 0.2221], ["O", 0.6295, 0.0966, 0.7512], ["Ta", 0.0008, 0.1833, 0.7102], ["O", 0.1893, 0.5461, 0.0407], ["Ta", 0.6395, 0.2998, 0.0522], ["O", 0.0094, 0.7466, 0.9393], ["O", 0.3793, 0.2063, 0.442], ["O", 0.594, 0.8389, 0.0414], ["N", 0.9387, 0.7577, 0.6207], ["N", 0.7095, 0.5759, 0.5566], ["O", 0.4622, 0.9705, 0.5981], ["Ta", 0.8141, 0.6373, 0.6779], ["N", 0.8012, 0.7744, 0.8081], ["Ta", 0.3418, 0.0049, 0.0942], ["Ta", 0.4725, 0.0147, 0.788], ["Ta", 0.8812, 0.6506, 0.9412], ["N", 0.2216, 0.0306, 0.5243], ["O", 0.5076, 0.3007, 0.9286], ["O", 0.5643, 0.8702, 0.793], ["O", 0.6057, 0.6751, 0.2209], ["Ta", 0.2901, 0.8824, 0.6079], ["Ta", 0.346, 0.6546, 0.4639], ["O", 0.0233, 0.3143, 0.8134], ["Ta", 0.8306, 0.0964, 0.2276], ["O", 0.0914, 0.7325, 0.1759], ["N", 0.4982, 0.5631, 0.4682], ["Ta", 0.1937, 0.8111, 0.2793], ["O", 0.1276, 0.5543, 0.7835], ["O", 0.9525, 0.5395, 0.592], ["O", 0.0645, 0.7816, 0.3998], ["O", 0.8188, 0.2186, 0.3247], ["O", 0.732, 0.5103, 0.3212], ["Ta", 0.105, 0.423, 0.9123], ["O", 0.9892, 0.9696, 0.5671], ["O", 0.313, 0.153, 0.1928], ["N", 0.9765, 0.5013, 0.9905], ["O", 0.7053, 0.637, 0.9913], ["O", 0.3228, 0.9271, 0.7738], ["Ta", 0.5519, 0.5255, 0.6386], ["O", 0.5744, 0.464, 0.0956], ["Ta", 0.0454, 0.5735, 0.1393], ["Ta", 0.5933, 0.8633, 0.2097], ["O", 0.4427, 0.6803, 0.9398], ["O", 0.7758, 0.3881, 0.1089], ["O", 0.2845, 0.3471, 0.6409], ["O", 0.1194, 0.3081, 0.0606], ["N", 0.9314, 0.9923, 0.3468], ["O", 0.3933, 0.7393, 0.6065], ["O", 0.7095, 0.1543, 0.1069], ["O", 0.8376, 0.2591, 0.6552], ["Sr", 0.9099, 0.3825, 0.4306], ["Ta", 0.4554, 0.1486, 0.3015], ["O", 0.1589, 0.1428, 0.7206], ["Ta", 0.601, 0.9455, 0.5015], ["Sr", 0.2216, 0.7466, 0.9016], ["Ta", 0.6966, 0.2503, 0.7443], ["N", 0.2092, 0.5783, 0.5238], ["Ta", 0.0773, 0.0674, 0.4343], ["O", 0.6272, 0.629, 0.7579], ["O", 0.8558, 0.5395, 0.8079], ["O", 0.5911, 0.0833, 0.3995], ["Ta", 0.7167, 0.5392, 0.1508], ["O", 0.29, 0.8272, 0.4312], ["O", 0.4407, 0.031, 0.9562], ["Ta", 0.1242, 0.1664, 0.148], ["O", 0.9652, 0.121, 0.1242], ["O", 0.7329, 0.2943, 0.8983], ["N", 0.5764, 0.8149, 0.4003], ["O", 0.0368, 0.4772, 0.2719], ["N", 0.7547, 0.9199, 0.5712], ["Ta", 0.5889, 0.7346, 0.8976], ["O", 0.101, 0.2007, 0.3164], ["N", 0.4062, 0.1717, 0.7275], ["Ta", 0.2931, 0.1897, 0.6039], ["O", 0.9177, 0.0489, 0.7804], ["O", 0.0313, 0.2056, 0.5357], ["O", 0.2918, 0.8455, 0.1158], ["O", 0.7295, 0.9454, 0.2254], ["O", 0.2745, 0.3664, 0.8944], ["O", 0.3073, 0.6664, 0.29], ["O", 0.5297, 0.262, 0.2043]]}, "run_times": ["r²SCAN and HSE06 on the channel's crystal in our DFT code (8 atoms): 28 s on 16 vCPUs (AMD EPYC).", "melt, quench and vibrations of the glass with PET-MAD, 6 runs (94 atoms): 1,046 to 1,447 s each on 4 vCPUs (Intel Xeon).", "r²SCAN relaxation of the glass in our DFT code, 6 runs (94 atoms): 222 to 1,419 s each on 16 vCPUs (Intel Xeon).", "levels of the glass in our DFT code, once with HSE06 and twice with dielectric-dependent PBE0, 6 runs (94 atoms): 174 to 689 s each on 16 vCPUs (AMD EPYC, Intel Xeon).", "melt and quench of the insulator on the channel with PET-MAD, 10 runs (234 atoms): 717 to 6,913 s each on 16 vCPUs (AMD EPYC, Intel Xeon).", "r²SCAN relaxation of the stack in our DFT code, 10 runs (234 atoms): 227 to 833 s each on 16 vCPUs (AMD EPYC, Intel Xeon)."]}